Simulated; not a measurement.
{"formula": "BiOCl", "space_group": "P4/nmm", "property": "an insulator's quasiparticle gap, as photoemission measures it", "method": {"name": "G₀W₀, starting from the crystal as relaxed in r²SCAN+rVV10", "program": "dft", "settings": {"start": "PBE"}, "as_run": ["G₀W₀ from PBE, by the DFT code, on the structure that r²SCAN+rVV10 relaxed in the DFT code, with the screening's full dependence on frequency and without spin–orbit coupling or phonons."], "by_quantity": ["band gap, least direct gap: G₀W₀ from PBE"], "in_general": "One step of many-body perturbation theory corrects a starting functional's band edges for screened exchange and correlation. Excitons, phonons and spin–orbit coupling, which usually lower absorption edges, are left out. Started from r²SCAN it averaged 0.1 eV above 24 simple solids' measured gaps, and started from HSE06 0.3, scattering by 0.2. From r²SCAN, shallow filled d levels left gaps too narrow, by 1.4 eV in CuCl and 0.5 in ZnO, probably partly because our basis is incomplete. The DFT code calculates the quasiparticle levels. Our own scripts extrapolate them in plane waves and k-points, interpolate the corrections onto the crystal's denser bands, and for heavy atoms may estimate spin–orbit coupling from its effect in r²SCAN.", "caveats": ["One step of GW depends on its start. From PBE it usually leaves gaps too narrow, most with shallow filled d levels, or where it more than doubles PBE's gap."]}, "notes": ["G₀W₀ from PBE, by the DFT code, on the structure that r²SCAN+rVV10 relaxed in the DFT code, with the screening's full dependence on frequency and without spin–orbit coupling or phonons."], "caution": "Some of these results are doubtful; see the notes after them.", "structure": {"origin_choice": 2, "cell": {"a": 3.887, "c": 7.377}, "sites": [["Bi", "2c", 0.25, 0.25, 0.17], ["O", "2a", 0.75, 0.25, 0], ["Cl", "2c", 0.25, 0.25, 0.6492]], "relaxed_in": "r²SCAN+rVV10", "starting_structure": "a measured one from the Crystallography Open Database"}, "values": {"band_gap_by_G₀W₀_from_PBE_in_eV": 3.79, "least_direct_gap_by_G₀W₀_from_PBE_in_eV": 4.13, "excess_of_the_least_direct_gap_over_the_band_gap_by_G₀W₀_from_PBE_in_eV": 0.34}, "notes_on_the_results": {"notes": ["Band gap by G₀W₀: 3.79 eV, indirect, from a point near k = (0.39, 0, 0.5) to Z. The least direct gap is 4.13 eV, at Z. Here k is in the reciprocal axes of the conventional cell.", "In PBE, G₀W₀'s two edge states lie 2.61 eV apart. With bare exact exchange in place of PBE's exchange and correlation they would lie 9.7 eV apart, so screening takes back 5.9 eV. The quasiparticles' weights Z are 0.76 at the top and 0.82 at the bottom.", "Convergence: 64 k-points, with the screening and the empty bands cut off at 100 eV, give an unconverged 3.44 eV. Extrapolating the mesh, from 32 and 64 points, changes that by 0.00 eV. Extrapolating the basis, by runs with harder PAW files and cutoffs of up to 400 eV on a coarser mesh, and by a remainder that is fitted to higher cutoffs in small cells, changes it by +0.35 eV. An edge lies between the mesh's points, where the correction is interpolated. The numerical error is about ±0.12 eV, mostly from interpolating between the mesh's k-points.", "Spin–orbit coupling narrows r²SCAN's gap by 0.34 eV."], "on_the_method": {"caveats": ["An edge lies between the mesh's points, where the correction is interpolated. The numerical error is about ±0.12 eV, mostly from interpolating between the mesh's k-points."], "uncertainty_of_the_calculation": {"band gap": "0.12 eV"}}}, "run_times": {"this_calculation": ["G₀W₀@PBE quasiparticle energies with their ground state, 5 runs (6 atoms): from 7 s (4 k-points, 281 bands, 100 eV screening cutoff) to 3.0 min (4 k-points, 1,097 bands, 260 eV screening cutoff) on 4 vCPUs (Intel Xeon), summing to 7.2 min.", "G₀W₀@PBE quasiparticle energies with their ground state (6 atoms, 4 k-points, 2,060 bands, 400 eV screening cutoff): 4.9 min on 16 vCPUs (AMD EPYC).", "r²SCAN+rVV10 single point with band energies (6 atoms, 72 k-points, bands at 11 k-points): 4 s on 4 vCPUs (AMD EPYC).", "r²SCAN single point, 2 runs (6 atoms): 2 s (72 k-points) and 4 s (384 k-points) on 4 vCPUs (AMD EPYC).", "r²SCAN single point with band energies, 5 runs (6 atoms, 72 k-points): from 2 s (bands at 10 k-points) to 5 s (bands at 51 k-points) on 4 vCPUs, summing to 15 s.", "r²SCAN+SOC single point with band energies (6 atoms, 72 k-points, with a search for the band edges over many further k-points): 16 s on 16 vCPUs (AMD EPYC).", "Together these used 1.9 vCPU-hours."]}}